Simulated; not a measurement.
{"formula": "Sr(OH)Br·4H2O", "space_group": "P-1", "property": "relaxed structure and formation energy", "method": {"name": "r²SCAN+rVV10", "program": "dft", "known_error": "On layered crystals in our tests, it missed measured formation enthalpies by 0.08 eV per atom and volumes by 1.9% on average. Its competing phases and elements may have used any of our builds. Put on one zero, their energies agreed within 0.13 meV per atom in nine of ten, but about one magnetic run in fifty ended in another state."}, "notes": ["A learned potential took the relaxation's first steps, and DFT finished it. No distortion of lower symmetry was looked for, except any that an order of spins or orbitals brings, so the crystal may be unstable against one.", "The hull is built from a list of measured and predicted phases of these elements, in the same method. Most of those were relaxed by a learned potential and then loosely by DFT, which in a few left the potential's cell as it was.", "The formation energy leaves out zero-point energy, which matters with so much hydrogen.", "A label such as O1 counts that element's sites, in the structure's order.", "Our list of phases has no other structure of this formula, so none was compared.", "The gap in r²SCAN+rVV10 is typically 20 to 30% too narrow, by our tests."], "values": {"formation_energy_eV_per_atom": -1.378, "energy_above_hull_meV_per_atom": 0, "cohesive_energy_eV_per_atom": 3.8, "band_gap_eV": 4.65, "gap_is_direct": true, "least_direct_gap_eV": 4.65, "density_g_per_cm3": 2.62, "volume_Å3_per_atom": 10.16, "magnetic_order": "none", "dimensions_of_bonding": 2, "is_polar": false, "nearest_neighbours_Å": {"O–H": 0.97, "H–Br": 2.32, "Sr–O": 2.56}, "neighbours": {"Sr": "8 O at 2.56 to 2.68 Å and 1 Br at 3.38 Å", "O1, O2 and O4": "2 H at 0.97 to 1.01 Å (104° apart) and 2 Sr at 2.61 to 2.68 Å (Sr–O–Sr 105 to 113°)", "O3": "2 H at 0.98 and 1.02 Å (106° apart) and 1 Sr at 2.65 Å", "O5": "1 H at 0.97 Å and 1 Sr at 2.56 Å", "H1, H3 and H9": "1 O at 0.97 Å, facing 1 Br at 2.59 to 2.63 Å (O–H···Br 136 to 148°)", "H2 and H8": "1 O at 0.97 to 0.98 Å, facing 1 Br at 2.32 to 2.43 Å (O–H···Br 153 to 158°)", "H4, H5, H6 and H7": "1 O at 1.00 to 1.02 Å, facing 1 O at 1.56 to 1.64 Å (O–H···O 175 to 177°)", "Br": "1 H at 2.32 Å (bonded to another atom) and 1 Sr at 3.38 Å"}, "lowest_mixture_of_other_formulas": [{"formula": "Sr(OH)2·8H2O", "space_group": "P4/ncc", "share_of_atoms": 0.725, "formation_energy_eV_per_atom": -1.251, "structure_is_from": "the Materials Project"}, {"formula": "SrBr2·2H2O", "space_group": "C2/c", "share_of_atoms": 0.225, "formation_energy_eV_per_atom": -1.56, "structure_is_by_analogy": true}, {"formula": "Sr(OH)Br", "space_group": "C2/m", "share_of_atoms": 0.05, "formation_energy_eV_per_atom": -2.222, "structure_is_from": "the Materials Project"}], "energy_above_that_mixture_meV_per_atom": -9}, "structure": {"cell": {"a": 5.933, "b": 7.537, "c": 7.645, "alpha": 89.93, "beta": 72.13, "gamma": 88.46}, "sites": [["Sr", "2i", 0.1732, 0.4586, 0.2162], ["O", "2i", 0.142, 0.6585, 0.9347], ["O", "2i", 0.1765, 0.6608, 0.5021], ["O", "2i", 0.1973, 0.318, 0.6823], ["O", "2i", 0.4578, 0.3343, 0.9056], ["O", "2i", 0.4794, 0.3129, 0.3491], ["H", "2i", 0.1042, 0.7817, 0.972], ["H", "2i", 0.1281, 0.2005, 0.6992], ["H", "2i", 0.1457, 0.7819, 0.4699], ["H", "2i", 0.2928, 0.6648, 0.8279], ["H", "2i", 0.3079, 0.3198, 0.5508], ["H", "2i", 0.3142, 0.6709, 0.5526], ["H", "2i", 0.3641, 0.3265, 0.8179], ["H", "2i", 0.4727, 0.7845, 0.0951], ["H", "2i", 0.4586, 0.1887, 0.3271], ["Br", "2i", 0.1634, 0.0098, 0.2133]], "relaxed_in": "r²SCAN+rVV10", "before_relaxation": {"source": "a guess, made by putting other elements into another crystal's structure, and relaxing or resizing it with learned potentials", "space_group": "P-1", "cell": {"a": 5.988, "b": 7.536, "c": 7.778, "alpha": 89.6, "beta": 72.09, "gamma": 87.79}, "sites": [["Sr", "2i", 0.1743, 0.4499, 0.2169], ["O", "2i", 0.1469, 0.6543, 0.9327], ["O", "2i", 0.1794, 0.6569, 0.5002], ["O", "2i", 0.1934, 0.3161, 0.6853], ["O", "2i", 0.461, 0.3353, 0.9031], ["O", "2i", 0.479, 0.314, 0.3534], ["H", "2i", 0.1039, 0.7775, 0.9655], ["H", "2i", 0.1249, 0.1993, 0.7014], ["H", "2i", 0.1465, 0.7785, 0.4718], ["H", "2i", 0.2942, 0.6612, 0.8266], ["H", "2i", 0.3016, 0.3186, 0.5564], ["H", "2i", 0.3163, 0.6655, 0.5496], ["H", "2i", 0.3672, 0.3266, 0.8183], ["H", "2i", 0.4659, 0.7825, 0.0994], ["H", "2i", 0.4666, 0.1885, 0.3339], ["Br", "2i", 0.157, 0.0196, 0.2137]]}}, "notes_on_the_results": {"notes": ["Through its 8 O and 1 Br, Sr shares edges with 3 Sr.", "The strongest bonds, judged by their lengths, form layers, and the shortest contact between those is H–Br at 2.32 Å. Between atoms other than H it is O–Br at 3.25 Å.", "The formation energy is relative to fcc Sr (ferromagnetic in r²SCAN+rVV10, unlike the real metal; the moments lower that metal by about 8 meV per Sr atom), O₂ molecules, H₂ molecules and solid Br₂.", "The relaxed crystal is itself among the listed phases, one built by analogy with a form of SrO₅H₉Cl.", "No moments survive from a start with parallel spins.", "The band gap is direct, at Γ."]}, "run_times": {"relaxation_and_ground_state": ["The learned potential PET-MAD, first guess at the structure, which DFT may not use (32 atoms): 20 s on 4 vCPUs (AMD EPYC).", "r²SCAN+rVV10 single point (32 atoms, 36 k-points, spin-polarised): 15 s on 16 vCPUs (Intel Xeon).", "r²SCAN+rVV10 relaxation, 2 runs (32 atoms): 20 s (144 k-points, 2 steps) and 23 s (36 k-points, 7 steps) on 16 vCPUs (Intel Xeon).", "r²SCAN+rVV10 single point with band energies, 2 runs (32 atoms, 36 k-points): 8 s (bands at 8 k-points) and 18 s (bands at 112 k-points) on 16 vCPUs (Intel Xeon).", "Together these used 24 vCPU-minutes."]}}